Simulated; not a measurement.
{"formula": "BaZr(BO3)2", "space_group": "R-3", "property": "point defect", "of": {"defect": "Si on B's site"}, "method": {"name": "HSE06 supercell at one k-point, with the atoms held where r²SCAN left them after a search in PBEsol, and corrected for its size", "program": "VASP 6.6.1, with our DFT code for the band gap and the permittivities, and pydefect 0.10.1 for the correction"}, "notes": ["Charges from +1 to −1 were calculated, in a supercell of 60 atoms whose images lie 9.7 Å apart. There, at one mean-value k-point, away from Γ, VASP relaxed ten defect structures with PBEsol, and then, with r²SCAN, the best at each charge that the defect held. A relaxation stops, often at its first step in the second functional, once it is predicted to gain under 4 meV more in the first or 8 meV in the second, and that gain is counted. One that runs out of steps may have up to 50 meV left. The size correction (after Kumagai and Oba) uses a static permittivity of 13.1 to 14.2 by axis.", "Only the nearest neighbours are listed, so longer bonds may be left out.", "The remaining notes are on the crystal's structure and ground state.", "The gap in r²SCAN is typically 20 to 30% too narrow, by our tests."], "caution": "Some of these results are doubtful; see the notes after them.", "structure": {"cell": {"a": 5.182, "c": 16.957}, "sites": [["Ba", "3a", 0, 0, 0], ["Zr", "3b", 0, 0, 0.5], ["B", "6c", 0, 0, 0.2384], ["O", "18f", 0.0345, 0.4619, 0.9066]], "relaxed_in": "r²SCAN", "starting_structure": "a calculated one from the Alexandria database"}, "values": {"host_band_gap_eV": 6.05, "stable_charges": [1, 0, -1], "transition_levels": [{"charges": "+1/0", "above_valence_band_eV": 3.7, "below_conduction_band_eV": 2.36}, {"charges": "0/-1", "above_valence_band_eV": 4.08, "below_conduction_band_eV": 1.97}]}, "ground_state": {"method": "r²SCAN", "program": "our DFT code", "energy_above_hull_meV_per_atom": 0, "magnetic_order": "none"}, "notes_on_the_results": {"notes": ["VASP then ran HSE06 on three of the defect's structures and on the perfect cell, with the atoms held. Those are the states that were stable in r²SCAN or might become so, and the hybrid hasn't tested any other charge. The valence-band top is the perfect cell's highest level, moved by r²SCAN's step from its k-point to the true top, and the gap of 6.1 eV is HSE06's by our DFT code.", "As the Fermi level rises through the gap, the defect's charge goes from +1 to 0, then −1. (+1/0) lies 3.70 eV above the valence-band top and 2.36 eV below the conduction-band bottom. (0/−1) lies 4.08 eV above the valence-band top and 1.97 eV below the conduction-band bottom.", "Counting from the valence-band top, the study from r²SCAN's energies, in the same gap, has (+1/0) at 3.60 eV; (0/−1) at 4.04 eV.", "At a charge of +1, it has 3 O at 1.56 Å, where B had 3 O at 1.37 Å. At a charge of 0, with one unpaired electron and 43% of the atoms' spin on one Si, it has 3 O at 1.62 Å, where B had 3 O at 1.37 Å, and lies 0.4 Å off the site. At a charge of −1, it has 3 O at 1.68 Å, where B had 3 O at 1.37 Å, and lies 0.5 Å off the site.", "HSE06 often makes so wide a gap too narrow, by a few tenths of an eV or, in the widest, by over 2 eV, so levels may lie further from one edge or both than is given, and one just inside the true gap may be missed.", "Another form of this crystal is 1 meV per atom lower, so this one may be unstable to a distortion that this supercell can't hold."], "on_the_method": {"known_error": "Twenty donors' levels were 0.13 eV from measured ones on average, but the eight deeper than 0.1 eV were 0.3 off and the worst 1.2."}}, "run_times": {"this_property": ["Our DFT code, r²SCAN single point (10 atoms, 81 k-points): 5 s on 4 vCPUs (Intel Xeon).", "Our DFT code, HSE06 single point with band energies (10 atoms, 50 k-points, bands at 1 k-point): 13 s on 16 vCPUs (Intel Xeon).", "Our DFT code, r²SCAN single point with band energies (10 atoms, 196 k-points, bands at 4 k-points): 8 s on 4 vCPUs (Intel Xeon).", "Our DFT code, r²SCAN DFPT Γ-point phonons, permittivity and Born charges with their ground state (10 atoms, 81 k-points, further k-points of its own for the field's response): 11 s on 16 vCPUs (AMD EPYC).", "pydefect, finite-size charge corrections, 11 runs: 2 to 4 s each on 4 vCPUs, summing to 33 s.", "Its runs, timed or not, include those on the perfect crystal, and the semilocal search for the defect's structures."]}}